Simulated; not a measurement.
{"formula": "CuIrF6", "space_group": "P-1", "property": "surface energy and band edges", "of": {"face": "(1 1 1)", "termination": "half a plane of F, with 2 F at 1.22 Å and CuIr at 1.77 Å beneath it as cut"}, "method": {"name": "r²SCAN on a slab, with HSE06 for the band edges that are marked so", "program": "dft", "known_error": "Magnets with a gap are untested, and on ten faces of other crystals ionisation energies were on average 0.8 eV too low in r²SCAN and 0.4 eV off in HSE06, and up to 1.7 and 1.1 too low."}, "notes": ["The slab was started in the crystal's magnetic order, and no other was tried at the face.", "The band edges are the crystal's own, and leave out the face's states in the gap.", "The moments are sizes, for each element's outermost atoms, however deep those lie. Each is within a sphere whose radius is about 0.4 of its atom's shortest bond, so a change in that bond at the face changes the value by that alone.", "The cut leaves half of one plane on each side, and a face that ends in a whole plane can have very different values.", "The cut breaks 7.4 Cu–F (1.99 Å) bonds per nm², for the two new faces together.", "The slab's atoms weren't shaken in DFT, so any distortion that orders the orbitals at the face may have been missed. In our tests with a U on six faces whose ions have a choice of orbitals, shaking lowered two surface energies, by 12 and 23%.", "The slab is bare and stoichiometric. A learned potential (PET-OMat) chose its cut and starting positions, from which r²SCAN relaxed it, with its middle held. A reconstruction may have been missed.", "The values leave out spin–orbit coupling.", "The remaining notes are on the crystal's structure and ground state.", "The magnetic orders were compared without spin–orbit coupling, which is strong on Ir, and can change which is lowest.", "r²SCAN can choose the wrong magnetic order, or give one to a crystal that really has none."], "caution": "The crystal's structure or ground state is in some doubt; see the notes after the results.", "values": {"surface_energy_J_per_m2": 0.31, "ionisation_energy_eV": 7.42, "electron_affinity_eV": 7.13, "ionisation_energy_hse06_eV": 8.61, "electron_affinity_hse06_eV": 6.55, "gap_at_face_eV": 0.13, "empty_surface_states_below_conduction_bottom_eV": 0.16, "tensile_surface_stress_averaged_over_directions_N_per_m": 0.9, "outer_atoms_move_out_from_slab_middle_A": {"F": 0.12}, "moment_within_spheres_of_topmost_atoms_μB": {"Cu": 0.68, "Ir": 0.53}, "their_moment_within_spheres_in_the_crystal_μB": {"Cu": 0.75, "Ir": 0.53}}, "structure": {"cell": {"a": 4.848, "b": 4.959, "c": 5.358, "alpha": 62.77, "beta": 88.93, "gamma": 61.37}, "sites": [["Cu", "1a", 0, 0, 0], ["Ir", "1f", 0.5, 0, 0.5], ["F", "2i", 0.1099, 0.1411, 0.2586], ["F", "2i", 0.2461, 0.1533, 0.7529], ["F", "2i", 0.4194, 0.4725, 0.2614]], "relaxed_in": "r²SCAN", "starting_structure": "a calculated one, made by putting other elements into a structure from the Materials Project or the Crystallography Open Database and relaxing it with the learned potential PET-OMat", "slab": {"atoms": 160, "thickness_A": 18.1, "surface_cell": {"a": 7.54, "b": 14.32, "gamma": 85.8}}}, "ground_state": {"method": "r²SCAN", "program": "dft", "energy_above_hull_meV_per_atom": 0, "magnetic_order": "ferromagnetic"}, "notes_on_the_results": {"notes": ["The remaining notes are on the crystal's structure and ground state.", "The crystal's relaxation began in space group R-3 with 8 atoms in the primitive cell, and didn't keep that symmetry.", "Without a U, the gap in r²SCAN of a compound with moments on an open d shell can be several times too narrow."]}, "run_times": {"this_property": ["The learned potential PET-OMat, first guess at the structure, which DFT may not use (32 atoms): 13 s on 4 vCPUs (AMD EPYC).", "The learned potential PET-OMat, screening and relaxations of candidate slabs, 4 runs: from 58 s (at most 96 atoms, 1 face) to 6.0 min (at most 96 atoms, 9 faces) on 16 vCPUs, summing to 14 min.", "r²SCAN relaxation in a fixed cell, 7 runs (spin-polarised, cell with vacuum): from 72 s (32 atoms, 20 k-points, 8 steps) to 17 min (160 atoms, 15 k-points, 6 steps) on 16 vCPUs (Intel Xeon), summing to 48 min.", "r²SCAN single point, 13 runs (spin-polarised): from 38 s (32 atoms, 12 k-points, cell with vacuum) to 20 min (160 atoms, 32 k-points, cell with vacuum) on 16 vCPUs (Intel Xeon), summing to 57 min.", "r²SCAN single point with band energies, 4 runs (spin-polarised): from 13 s (8 atoms, 6×6×6 k-mesh, bands at 1 k-point) to 22 min (160 atoms, 32 k-points, bands at 17 k-points, cell with vacuum) on 16 vCPUs (Intel Xeon), summing to 42 min.", "r²SCAN single point with band energies (8 atoms, 80 k-points, bands at 1 k-point, spin-polarised): 12 s on 4 vCPUs (Intel Xeon).", "HSE06 single point with band energies (8 atoms, 80 k-points, bands at 6 k-points, spin-polarised): 50 s on 16 vCPUs (Intel Xeon).", "HSE06 single point, 2 runs (96 atoms, 6 k-points, spin-polarised, cell with vacuum): 19 to 26 min each on 32 vCPUs (Intel Xeon).", "HSE06 single point (32 atoms, 12 k-points, spin-polarised, cell with vacuum): 5.0 min on 16 vCPUs (Intel Xeon).", "Together these used 68 vCPU-hours.", "These runs were for 3 cuts of its faces together."]}}